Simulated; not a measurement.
{"formula": "ZnNpF6", "space_group": "Fm-3m", "property": "orbital make-up of the electronic states", "method": {"name": "r²SCAN+U (U = 1 eV on Np), with Löwdin's projections of the states", "program": "dft", "known_error": "We haven't tested it with a U on an f shell, and without a U another choice of orbitals often changes a share by 10 to 60% of itself, and typically moves a centre by 0.1 eV, or by 0.3 for an early metal's d and 0.7 for a metal's p."}, "notes": ["The DFT code projects the states on free atoms' orbitals, made orthogonal by Löwdin's method, and our own script averages over energy, so counts and shares are approximate.", "A shell's centre is the mean energy of the middle 80% of its filled states, over all its element's atoms, and its marks are the means around their 10% and 90% points. Its count includes its share of the bonds, so a formally empty shell has one too.", "What a shell has below the lowest energy that is counted, as in the 2s bands of N, O and F, is left out, so its count can be short.", "In our tests against measurement (in arXiv:1505.05245 and arXiv:2007.11150), r²SCAN put the d states of Zn and Cd 1.6 to 3.2 eV too high.", "Energies are from the valence-band top, and states are counted down to −12 eV, or −17 for Zn 3d. A shell may have gaps between its marks, so its centre is a mean and needn't be a level. Weight in a distant band can pull a mark far out, and the centre too.", "The U lowers the filled states of the shell that it acts on and raises the empty ones, so these figures depend on its size.", "In reality the 5f states of Np are much changed by spin–orbit coupling and by correlation, which are left out, so their figures are only a rough guide.", "The shares of the highest filled and the lowest empty state are means over any states that are degenerate with them. Those within 0.3 eV can differ, since a flatter band nearby can outweigh that state.", "The rest of the states lies in shells that aren't named, such as most elements' outer s, or in no orbital, as between the atoms. Most metals' empty p shells aren't projected on, so their neighbours' counts and shares take in part of that weight.", "The d shell of Np is wide enough to take in part of the neighbours' states, so its weight in the filled states can be too high.", "The remaining notes are on the crystal's structure and ground state.", "The ground state's moments on neptunium are the spins alone, without the orbital moments that spin–orbit coupling brings. The real moments on neptunium, and their order, may be quite different, or they may vanish.", "With spin–orbit coupling a gap in r²SCAN+U is usually too narrow, so it needn't be nearer the real one than the gap without.", "r²SCAN+U can choose the wrong magnetic order, or give one to a crystal that really has none."], "caution": "The crystal's structure or ground state is in some doubt; see the notes after the results.", "values": {"filled_shells": {"Zn 3d": {"electrons_per_atom": 9.9, "centre_eV": -3.83, "lower_mark_eV": -5.5, "upper_mark_eV": -1.9}, "Np 6d": {"electrons_per_atom": 1.1, "centre_eV": -4.21, "lower_mark_eV": -5.9, "upper_mark_eV": -3.2}, "Np 5f": {"electrons_per_atom": 3.6, "centre_eV": -0.7, "lower_mark_eV": -3.8, "upper_mark_eV": 0.0}, "F 2p": {"electrons_per_atom": 5.5, "centre_eV": -3.65, "lower_mark_eV": -5.5, "upper_mark_eV": -2.5}}, "shares_within_0.3_eV_of_the_valence_band_top_percent": {"Np 5f": 87, "F 2p": 12, "the rest": 1}, "shares_within_0.3_eV_of_the_conduction_band_bottom_percent": {"Np 5f": 92, "F 2p": 6, "the rest": 2}, "shares_of_the_highest_filled_state_percent": {"Np 5f": 85, "F 2p": 15, "the rest": 1}, "shares_of_the_lowest_empty_state_percent": {"Np 5f": 91, "F 2p": 4, "the rest": 6}, "other_spins_edge_below_the_valence_band_top_eV": 1.52, "other_spins_edge_above_the_conduction_band_bottom_eV": 0.4, "top_and_bottom_have_opposite_spins": false}, "structure": {"cell": {"a": 8.373}, "sites": [["Zn", "4a", 0, 0, 0], ["Np", "4b", 0.5, 0.5, 0.5], ["F", "24e", 0.2406, 0, 0]], "relaxed_in": "r²SCAN+U (U = 1 eV on Np)", "starting_structure": "a calculated one from the Alexandria database"}, "ground_state": {"method": "r²SCAN+U", "program": "dft", "energy_above_hull_meV_per_atom": 49, "magnetic_order": "ferromagnetic", "kind_of_order_is_decided_in_this_method": false}, "notes_on_the_results": {"notes": ["The remaining notes are on the crystal's structure and ground state.", "The magnetic order is undecided, since the lowest states are too close to rank with confidence.", "The gap depends on the order: in r²SCAN+U and on the same k-points, another state, with opposed spins and no net moment, has a gap that is 0.11 eV wider.", "The electrons with a U may settle in several states, and this is the lowest that a search found in this cell."]}, "run_times": {"this_property": ["r²SCAN+U single point with density of states (8 atoms, 5×5×5 k-mesh, 12×12×12 k-mesh for the density of states, spin-polarised): 11 s on 16 vCPUs (AMD EPYC)."]}}